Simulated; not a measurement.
{"formula": "Hg3ZnS4", "space_group": "P-43m", "property": "point defect", "of": {"defect": "interstitial S"}, "method": {"name": "r²SCAN+rVV10 supercell at one k-point, searched from several starting structures in PBEsol, corrected for its size, and set against HSE06's band edges", "program": "VASP 6.6.1, with our DFT code for the band edges and the permittivity, and pydefect 0.10.1 for the correction", "known_error": "This sort of defect wasn't checked systematically, but donors' levels deeper than 0.1 eV were 0.4 eV from measured ones on average, and anion vacancies' 0.6 eV; formation energies were 0.5 eV off for Schottky and Frenkel pairs, nearly all in halides, and a like calculation of neutral oxygen vacancies was 0.8 eV off."}, "notes": ["Charges from +4 to −2 were calculated, in a supercell of 48 atoms whose images lie 10.0 Å apart. There, at one mean-value k-point, away from Γ, VASP relaxed 23 defect structures with PBEsol, and then, with r²SCAN+rVV10, the best at each charge that the defect held. A relaxation stops, often at its first step in the second functional, once it is predicted to gain under 4 meV more in the first or 8 meV in the second, and that gain is counted. One that runs out of steps may have up to 50 meV left. The size correction (after Kumagai and Oba) uses a static permittivity of 18.5, from our DFT code's perturbation theory with r²SCAN. That functional gives this crystal a direct gap of only 0.44 eV, so the permittivity is a rough one, from a coarse k-mesh that avoids the points of high symmetry."], "caution": "Some of these results are doubtful; see the notes after them.", "values": {"host_band_gap_eV": 1.04, "stable_charges": [4, 2, 1, 0], "further_charges_may_be_stable": true, "transition_levels": [{"charges": "+4/+2", "above_valence_band_eV": 0.09, "below_conduction_band_eV": 0.95}, {"charges": "+2/+1", "above_valence_band_eV": 0.53, "below_conduction_band_eV": 0.52}, {"charges": "+1/0", "above_valence_band_eV": 0.63, "below_conduction_band_eV": 0.42}], "formation_energy_with_fermi_level_at_valence_band_top_eV": {"+4": 0.1, "+3": 0.24, "+2": 0.29, "+1": 0.82, "0": 1.44}, "formation_energy_with_fermi_level_in_mid_gap_eV": 1.33, "growth_for_these_energies": {"favours_the_defect": "most", "chemical_potentials_from_elements_at_0_K_eV": {"S": 0.0}, "in_equilibrium_with": ["the phases into which the crystal would decompose, in its place", "elemental S"]}, "opposite_growth": {"chemical_potentials_from_elements_at_0_K_eV": {"S": -0.48}, "in_equilibrium_with": ["the phases into which the crystal would decompose, in its place", "elemental Hg", "solid HgS from the Materials Project"], "adds_to_formation_energy_eV": 0.48}, "unpaired_electrons": {"+4": 0, "+2": 0, "+1": 1, "0": 0}, "capture_of_a_carrier": {"charge_before": 1, "captures": "hole", "zero_phonon_line_eV": 0.53, "relaxation_energy_eV": 0.88, "mean_phonon_energy_meV": null, "huang_rhys_factor": null, "classical_barrier_to_nonradiative_capture_eV": null, "emission_peak_if_radiative_eV": null, "emission_width_at_300_K_eV": null}}, "structure": {"cell": {"a": 5.757}, "sites": [["Hg", "3c", 0, 0.5, 0.5], ["Zn", "1a", 0, 0, 0], ["S", "4e", 0.2343, 0.2343, 0.2343]], "relaxed_in": "r²SCAN+rVV10", "starting_structure": "a calculated one from the Alexandria database"}, "ground_state": {"method": "r²SCAN+rVV10", "program": "our DFT code", "energy_above_hull_meV_per_atom": 42, "magnetic_order": "none"}, "notes_on_the_results": {"notes": ["Aligned by the mean electrostatic potential, HSE06's valence-band top lies 0.35 eV below r²SCAN+rVV10's, and its conduction-band bottom 0.30 eV above r²SCAN+rVV10's, whose gap is 0.40 eV with the supercell's settings. These values leave out spin–orbit coupling, which narrows the ground state's gap by 0.04 eV. Unless it is said below, a deep level stays put while those edges move, so its depth changes by that edge's shift.", "The level (+4/+2) takes more than one electron at once, but there the charge +3 lies 0.04 eV higher, so near that a negative U isn't shown.", "At a charge of 0, it has 1 S at 2.07 Å and 1 Hg at 2.52 Å, and one S atom has moved 1.1 Å away from it. At a charge of +1, with one unpaired electron and 77% of the atoms' spin on two S, it has 1 S at 1.99 Å, and one S atom has moved 1.1 Å away from it. At a charge of +2, it has 2 S at 2.04 to 2.11 Å, and one Hg atom has moved 1.3 Å away from it. At a charge of +4, it has 3 S at 2.02 to 2.10 Å, and 2 Hg atoms have moved 1.1 Å away from it.", "These energies put the crystal 42 meV per atom above its competing phases of other formulas, so it is taken as level with them, which narrows the chemical potentials' range or fixes them.", "At a charge of +1 the defect can capture a hole from the valence-band top, which frees 0.53 eV. The atoms then rearrange, by 43.8 amu^½ Å in mass-weighted distance, and give 0.88 eV to phonons, which is more than that, so it gives off no light. Of that relaxation, 0.12 eV is the correction for the cell's size, mostly for the ions' polarisation beyond it. The motion and its forces are only those within the cell. An atom moves by 1.5 Å or more, so that distance is too long if a like site lies nearer. By the forces that set off that motion, the phonons' mean energy is 7 meV, and so the Huang–Rhys factor is 132. The two states' parabolas cross 0.03 eV up, which is the classical barrier to capture without light. Any error in HSE06's gap passes into these energies. One pair of parabolas doesn't describe so long a move, so the phonons' energy, the Huang–Rhys factor and the barrier can't be trusted. In our tests in GaN, this method's emission peaks were 0.15 to 0.9 eV too low.", "That near the valence-band top, and at so high a charge, (+4/+2) may not lie in the gap at all, given the error of the correction for the cell's size. The search stops at a charge of +4, though the defect has more electrons to lose. So a level may be missing, and the formation energy too high where the Fermi level is low. Not every starting structure settled in the search for a distortion that traps an electron at a charge of +2, so a lower state at a charge of +1 may have been missed.", "These further numbers aren't settled. At a charge of +1 the search for a trapped electron found one that is bound by 0.09 eV, but its level reached the gap's other edge, where this method can't follow it. The distortion that traps the electron costs 0.65 eV, so that its light would peak at 0.31 eV.", "With the Fermi level at the valence-band top, the formation energy is 4.07 eV at a charge of −1 and 5.30 eV at −2. By these runs those charges are never stable, and in a larger cell the defect may not keep them.", "The size correction reaches 1.7 eV, so the energy at a charge of +4 is less sure. The level (+4/+2) lies inside r²SCAN's own valence band, and would leave the gap if it moved with that edge to HSE06's. The charge +1 is stable by only 0.05 eV, which is within this method's error, so it may not be stable at all. Each charge's spin was chosen at a k-point that splits degenerate levels, and in PBEsol unless another came close there, so a higher one may be the true one. Only its likeliest places were calculated, so a lower one may have been missed. Only the nearest neighbours are listed, so longer bonds may be left out.", "The remaining notes are on the crystal's structure and ground state.", "In r²SCAN+rVV10, a gap as narrow as this crystal's is often half the real one, or less."]}, "run_times": {"this_property": ["Our DFT code, r²SCAN single point, 2 runs (8 atoms): 4 s (54 k-points) and 6 s (256 k-points) on 4 vCPUs (AMD EPYC).", "Our DFT code, r²SCAN single point with band energies, 3 runs (8 atoms): from 5 s (128 k-points, bands at 2 k-points) to 12 s (128 k-points, bands at 48 k-points) on 4 vCPUs (AMD EPYC), summing to 25 s.", "Our DFT code, HSE06 single point with band energies (8 atoms, 5×5×5 k-mesh, bands at 2 k-points): 45 s on 16 vCPUs (AMD EPYC).", "Our DFT code, r²SCAN DFPT permittivity and Born charges with their ground state (8 atoms, 54 k-points): 1.7 min on 4 vCPUs (AMD EPYC).", "Our DFT code, r²SCAN DFPT Γ-point phonons with their ground state (8 atoms, 54 k-points): 9.4 min on 4 vCPUs (AMD EPYC).", "pydefect, finite-size charge corrections, 32 runs: 1 to 4 s each on 4 vCPUs (AMD EPYC), summing to 76 s.", "Its runs, timed or not, include those on the perfect crystal, and any on an element, but not those behind its hull of competing phases."]}}